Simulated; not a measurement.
{"film": "amorphous In–Zn oxide (In:Zn = 1:2)", "defect": "two H in an oxygen vacancy", "method": "Plane-wave PAW DFT in VASP 6.6.1, with the potentials In_d, Ga_d_GW, Zn, O and H, at 450 eV, in a periodic amorphous cell of about 72 metal atoms, made self-consistent at the one k-point (¼, ¼, ¼). Each run begins with a rough one in PBEsol, which in a charged cell gives a BRMIX warning, as it starts from neutral atoms. Every run is a single point at a structure that r²SCAN relaxed in our DFT code, in a cell that a learned potential had quenched. A defect's structure is a minimum from a search about one site. It needn't be the lowest there, nor its charge the stable one. The cell has one defect for about 100 O, and a uniform background cancels any charge. Its O are matched to the perfect film's by the least movement, which also names any vacant site, and a distance from the defect is from the nearest of that site and its H. r²SCAN and LAK are meta-GGAs, and HSE06 is a screened hybrid. A quadrupole coupling, as NMR sees it, is C_Q = eQV_zz/h, where V_zz is the largest principal value in size of the electric field gradient at the nucleus, with the atoms at rest and no spin. η is that tensor's asymmetry, from 0 to 1, and near 1 the sign of C_Q means little. Q is 2.85783 for ²H, −25.58 for ¹⁷O, 772 for ¹¹⁵In, 107 for ⁷¹Ga and 122 for ⁶⁷Zn, in mb (Pyykkö, Mol. Phys. 116, 1328, 2018), the last good to 8%. The cores are frozen, so their polarisation is left out. The atoms described are any H, any hydroxyl's O, the nearest metal to any H on metal and, where electrons are trapped, the nearby metal or pair of metals whose spheres gain most s electrons in r²SCAN. Beside an H, those must also match the metals that hold the electrons in our DFT code. If that leaves no O or no metal, the most changed one is added, which is that within 4 Å whose 1s level the defect moves most, up or down. In, Ga and Zn count as bonded to O within 2.65, 2.35 and 2.5 Å, and to H within 2.45, 2.2 and 2.25, and H to O within 1.3.", "film's_making": "The film is modelled by 7 cubic, periodic and stoichiometric cells of 156 atoms, with no surface and no hydrogen of their own. A learned potential cooled each from a melt, at 10 K/ps from 1,900 to 700 K, at no pressure. 1 more of this film's cells was dropped for beginning to crystallise. r²SCAN relaxed the cells to zero pressure, though a cube keeps a shear stress of about 1 GPa, and aged them: it put a vacancy (neutral, and +2) or a proton at each O, or a hydride beside each metal atom, relaxed, undid that and relaxed again, and kept any form that was over 0.04 eV lower with no O–O or metal–metal bond. A wider search can still find lower ones. A sputtered or ALD film isn't made so, and its structure may differ.", "known_errors": "Against PySCF's r²SCAN with all electrons in 11 small molecules, the gradients at In, Ga and Zn were on average 10 to 12% too small with the usual potentials, and 2 to 4% with semicore ones, which free the next s and p shells. With either they were about 4% too small at O, and 3% too large at H. In four cells of amorphous InGaZnO₄, semicore potentials raised In's by 10%, Ga's by 9% and Zn's by 4%. No value here is corrected for that. In five defects' cells with the usual potentials, a cutoff of 600 eV or four k-points moved an element's in r²SCAN by under 1% on average. No larger cell was tried, and no second code has repeated a film.", "lab_check": "Against seven measured couplings of Zn, Ga and O in crystalline oxides and hydroxides, r²SCAN's median miss was 20%, which misses our bar of 15%, LAK's 20% and HSE06's 18%. r²SCAN's were 20 to 26% too small at three Ga, 43% at the one Zn, and up to 17% too large at three O. With semicore potentials, which we tried afterwards, its median miss was 18%. We found none at In or H, or in a film.", "series": "Quadrupole couplings: pairs of H in oxygen vacancies in amorphous In–Zn oxide (In:Zn = 1:2)", "cell": {"name": "cell 2, site 96, from a later search", "atoms_with_no_defect": "In24 Zn48 O84", "side_Å": 12.53, "film's_density_g/cm³": 6.17}, "charge": "0", "hydrogen_is": "two H on metals", "metals_about_the_vacant_site_in_the_perfect_film": "In4", "atoms_within_4_Å_of_the_defect_or_described_below,_by_their_numbers_in_this_cell,_xyz_in_Å": "the vacant site: -2.33 2.71 -2.38; H 155: 0.00 0.00 0.00; H 156: -2.07 0.99 1.53; Zn 41: -2.80 2.45 1.96; Zn 56: 0.02 -1.70 0.31; O 140: -1.99 2.71 -0.65; Zn 33: -1.87 0.01 2.99; In 18: -1.64 0.71 -0.37; In 15: -4.00 3.52 -1.16; O 83: -3.59 4.58 -3.08; O 92: -4.54 1.61 -1.83; O 134: 0.75 1.41 2.03; O 97: 1.50 1.67 -1.39; In 6: -1.83 0.75 -4.10; O 104: -1.36 -0.16 -2.27; In 8: -1.68 5.26 -2.76; Zn 42: 1.65 2.08 0.43; O 109: -1.08 -1.53 1.93; O 124: -3.33 2.07 3.72; O 139: -3.69 -0.79 2.87; O 131: -0.20 2.11 -4.06; O 133: 1.95 -1.87 0.64; O 118: -3.12 -0.93 -0.20; O 85: -1.28 3.73 2.19; O 122: -0.12 4.52 -1.64; Zn 53: 0.65 2.92 -2.55; O 149: -0.47 -2.66 -1.34; Zn 49: 0.10 -1.32 -2.83; In 20: 2.13 -0.10 2.28; O 114: -2.76 2.07 -5.51; O 152: -4.36 3.23 1.01; In 17: -3.46 4.09 -5.15; O 74: -2.98 5.30 -0.33; O 120: -1.08 0.26 4.69; O 123: -1.32 4.89 -4.79; In 3: -1.04 4.45 0.26; Zn 50: -2.33 -1.95 -1.67; In 12: -3.15 -2.38 1.52; Zn 43: -5.40 -0.01 2.33; Zn 32: -2.03 1.91 5.14; O 128: 3.41 1.07 1.06; O 129: -5.36 2.94 -4.58; O 75: -3.59 -0.33 -4.23; Zn 46: -4.79 -0.12 -0.92; In 10: 0.68 3.24 3.03; Zn 61: -6.11 2.05 -2.84; Zn 38: 3.08 -2.17 -1.03; O 141: 1.84 -2.17 -2.76", "about_this_form": ["The film doesn't go back once this defect is undone, so its changes include a lasting rearrangement."], "nuclei": [{"nucleus": "²H of atom 155", "is": "an H on metal", "neighbours_(and_how_many_O_each_metal_has)": "Zn at 1.73 Å (3 O), In at 1.82 Å (3 O); nearest O at 2.58 and 2.64 Å", "C_Q_MHz": {"r²SCAN": 0.052, "LAK": 0.053, "HSE06": 0.054}, "η": {"r²SCAN": 0.62, "LAK": 0.63, "HSE06": 0.63}}, {"nucleus": "²H of atom 156", "is": "an H on metal", "neighbours_(and_how_many_O_each_metal_has)": "Zn at 1.68 Å (3 O), Zn at 1.76 Å (3 O), In at 1.97 Å (3 O); nearest O at 2.74 and 2.74 Å", "C_Q_MHz": {"r²SCAN": -0.053, "LAK": -0.055, "HSE06": -0.056}, "η": {"r²SCAN": 0.14, "LAK": 0.15, "HSE06": 0.12}}, {"nucleus": "¹⁷O of atom 134", "is": "the most changed O within 4 Å", "neighbours_(and_how_many_O_each_metal_has)": "Zn at 1.96 Å (4 O), In at 2.06 Å (5 O), In at 2.09 Å (6 O)", "from_the_defect_Å": 2.58, "in_the_perfect_film": "Zn at 2.04 Å (4 O), Zn at 2.05 Å (4 O), In at 2.08 Å (5 O), In at 2.26 Å (6 O)", "moved_from_there_Å": 0.54, "in_the_perfect_film_in_r²SCAN": {"C_Q_MHz": -2.2, "η": 0.76}, "C_Q_MHz": {"r²SCAN": 3.57, "LAK": 3.43, "HSE06": -3.7}, "η": {"r²SCAN": 0.92, "LAK": 0.84, "HSE06": 0.99}}, {"nucleus": "⁶⁷Zn of atom 56", "is": "the nearest metal to an H on metal", "neighbours": "O at 1.97, 1.97 and 1.97 Å; H at 1.73 Å; nearest metal In at 3.00 Å", "from_the_defect_Å": 1.73, "in_the_perfect_film": "O at 1.90, 1.91 and 1.92 Å; nearest metal Zn at 2.92 Å", "moved_from_there_Å": 0.39, "in_the_perfect_film_in_r²SCAN": {"C_Q_MHz": 53.0, "η": 0.16}, "C_Q_MHz": {"r²SCAN": 16.5, "LAK": 16.4, "HSE06": 16.8}, "η": {"r²SCAN": 0.64, "LAK": 0.65, "HSE06": 0.65}}, {"nucleus": "⁶⁷Zn of atom 41", "is": "the nearest metal to an H on metal", "neighbours": "O at 1.88, 1.99 and 2.00 Å; H at 1.68 Å; nearest metal Zn at 2.80 Å", "from_the_defect_Å": 1.68, "in_the_perfect_film": "O at 1.85, 1.96, 2.05 and 2.05 Å; nearest metal Zn at 2.83 Å", "moved_from_there_Å": 0.13, "in_the_perfect_film_in_r²SCAN": {"C_Q_MHz": -28.9, "η": 0.79}, "C_Q_MHz": {"r²SCAN": -11.0, "LAK": -10.7, "HSE06": -11.4}, "η": {"r²SCAN": 0.84, "LAK": 0.88, "HSE06": 0.84}}], "other_atoms_within_4_Å": {"columns": "the atom (and its neighbours), its distance from the defect in Å, C_Q in MHz in the perfect film in r²SCAN, the same here in r²SCAN, LAK and HSE06, and η here in r²SCAN", "rows": ["O 140 (In3, was In2Zn2) 1.76 3.44 4.43 4.13 4.67 0.74", "Zn 33 (3 O and 1 H, was 4 O) 1.76 26.0 -23.4 -23.7 -24.5 0.55", "In 18 (3 O and 2 H, was 5 O) 1.82 -113 -210 -207 -221 0.59", "In 15 (6 O) 2.23 106 -145 -145 -156 0.76", "O 83 (In3Zn) 2.36 3.28 2.42 2.13 2.70 0.43", "O 92 (InZn2, was In2Zn2) 2.53 6.34 4.40 4.09 4.63 0.91", "O 97 (InZn2) 2.64 4.78 4.09 3.81 4.30 0.40", "In 6 (5 O, was 6 O) 2.65 255 343 339 362 0.25", "O 104 (In2Zn2) 2.65 -3.90 2.73 2.52 2.90 0.65", "In 8 (4 O, was 6 O) 2.66 -172 224 223 235 0.70", "Zn 42 (4 O) 2.69 -20.8 -28.7 -28.9 -29.7 0.74", "O 109 (InZn3) 2.70 -2.99 2.69 2.60 2.75 0.72", "O 124 (Zn3) 2.74 4.59 4.43 4.20 4.60 0.04", "O 139 (In2Zn2) 2.76 1.03 1.73 1.65 1.77 0.23", "O 131 (In2Zn2) 2.77 2.27 2.33 2.12 2.48 0.46", "O 133 (In2Zn2) 2.78 2.02 1.70 1.60 1.83 0.36", "O 118 (In2Zn2) 2.79 -3.08 -1.68 -1.61 -1.80 0.45", "O 85 (In3Zn) 2.92 2.23 2.60 2.45 2.75 0.53", "O 122 (In2Zn2) 2.95 1.96 -2.42 -2.34 -2.56 0.95", "Zn 53 (4 O) 2.98 17.9 18.5 18.8 18.9 0.19", "O 149 (Zn4) 3.02 3.24 2.66 2.61 2.72 0.47", "Zn 49 (4 O) 3.12 40.6 40.1 40.9 40.6 0.59", "In 20 (5 O) 3.13 280 -314 -310 -332 0.45", "O 114 (In3Zn) 3.22 2.19 2.15 2.04 2.21 0.14", "O 152 (InZn3) 3.25 -2.28 -2.59 -2.51 -2.64 0.49", "In 17 (6 O) 3.29 -221 -221 -221 -234 0.58", "O 74 (In2Zn2, was In3Zn2) 3.37 -1.40 -1.28 -1.21 -1.31 0.73", "O 120 (Zn3, was InZn3) 3.39 1.30 4.59 4.27 4.77 0.39", "O 123 (In3Zn) 3.40 -1.69 2.21 2.02 2.36 0.83", "In 3 (5 O, was 6 O) 3.42 -219 261 260 273 0.24", "Zn 50 (4 O) 3.47 26.5 24.4 24.9 24.9 0.72", "In 12 (6 O) 3.54 -165 -124 -123 -131 0.81", "Zn 43 (4 O) 3.57 28.8 28.9 29.4 29.3 0.64", "Zn 32 (4 O) 3.72 -12.8 10.9 11.1 11.6 0.40", "O 128 (InZn3, was InZn2) 3.73 2.40 1.31 1.23 1.39 0.84", "O 129 (In3Zn) 3.75 2.65 2.37 2.28 2.43 0.47", "O 75 (In2Zn) 3.77 3.82 4.01 3.68 4.25 0.08", "Zn 46 (4 O) 3.83 17.9 14.0 14.2 14.3 0.97", "In 10 (6 O) 3.85 143 202 199 212 0.19", "Zn 61 (4 O) 3.87 -17.8 21.9 22.1 22.4 0.83", "Zn 38 (4 O) 3.90 -10.5 12.0 12.2 12.3 0.61", "O 141 (InZn3) 3.96 2.14 2.01 1.98 2.08 0.87"]}, "run_times": ["r²SCAN ground state, with core levels and field gradients, in VASP, 2 runs (156 to 157 atoms): 459 to 508 s each on 16 vCPUs (AMD EPYC).", "LAK ground state, with core levels and field gradients, in VASP (157 atoms): 592 s on 16 vCPUs (Intel Xeon).", "HSE06 ground state, with core levels and field gradients, in VASP (157 atoms): 3,104 s on 16 vCPUs (AMD EPYC)."]}